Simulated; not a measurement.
{"formula": "TlZnCrCl6", "space_group": "P312", "property": "orbital make-up of the electronic states", "method": {"name": "r²SCAN+U+rVV10 (U = 1 eV on Cr), with Löwdin's projections of the states", "program": "our DFT code", "known_error": "In our tests on eleven compounds of Cr to Ni, VASP's U, which acts on other orbitals than our DFT code's, gave the d states 1 to 9 points more of the valence edge, in one made the lowest empty state another band's, and moved the d states' centre up by up to 0.4 eV and the anion's p down by up to 0.6 in the five where those were compared, while another choice of orbitals often changes a share by 10 to 60% of itself."}, "notes": ["Our DFT code projects the states on free atoms' orbitals, made orthogonal by Löwdin's method, and our own script averages over energy, so counts and shares are approximate.", "A shell's centre is the mean energy of the middle 80% of its filled states, over all its element's atoms, and its marks are the means around their 10% and 90% points. Its count includes its share of the bonds, so a formally empty shell has one too.", "In our tests against measurement (in arXiv:1505.05245 and arXiv:2007.11150), r²SCAN put the d states of Zn and Cd 1.6 to 3.2 eV too high.", "Energies are from the valence-band top, and states are counted down to −17 eV. A shell may have gaps between its marks, so its centre is a mean and needn't be a level. Weight in a distant band can pull a mark far out, and the centre too.", "The U lowers the filled states of the shell that it acts on and raises the empty ones, so these figures depend on its size.", "The shares of the highest filled and the lowest empty state are means over any states that are degenerate with them. Those within 0.3 eV can differ, since a flatter band nearby can outweigh that state.", "The rest of the states lies in shells that aren't named, such as most elements' outer s, or in no orbital, as between the atoms. Most metals' empty p shells aren't projected on, so their neighbours' counts and shares take in part of that weight.", "These states are calculated without spin–orbit coupling, which would split Tl 6p.", "The remaining notes are on the crystal's structure and ground state.", "In our tests on five chlorides and bromides, the gap in r²SCAN with a U was up to 1.5 eV too narrow.", "r²SCAN+U+rVV10 can choose the wrong magnetic order, or give one to a crystal that really has none."], "structure": {"cell": {"a": 6.219, "c": 7.047}, "sites": [["Tl", "1a", 0, 0, 0], ["Zn", "1d", "1/3", "2/3", 0.5], ["Cr", "1f", "2/3", "1/3", 0.5], ["Cl", "6l", 0.3719, 0.0109, 0.3067]], "relaxed_in": "r²SCAN+U+rVV10 (U = 1 eV on Cr)", "starting_structure": "a calculated one from the Alexandria database"}, "values": {"filled_shells": {"Tl 6s": {"electrons_per_atom": 2.0, "centre_eV": -2.77, "lower_mark_eV": -4.8, "upper_mark_eV": -0.2}, "Tl 6p": {"electrons_per_atom": 0.7, "centre_eV": null, "lower_mark_eV": null, "upper_mark_eV": -1.1}, "Zn 3d": {"electrons_per_atom": 10.0, "centre_eV": -5.33, "lower_mark_eV": -5.5, "upper_mark_eV": -4.2}, "Cr 3d": {"electrons_per_atom": 4.4, "centre_eV": -2.27, "lower_mark_eV": -5.1, "upper_mark_eV": -0.6}, "Cl 3p": {"electrons_per_atom": 5.5, "centre_eV": -2.14, "lower_mark_eV": -4.2, "upper_mark_eV": -0.7}}, "shares_within_0.3_eV_of_the_valence_band_top_percent": {"Cl 3p": 65, "Tl 6s": 23, "Cr 3d": 8, "Zn 3d": 2, "the rest": 2}, "shares_within_0.3_eV_of_the_conduction_band_bottom_percent": {"Cr 3d": 60, "Cl 3p": 31, "Tl 6p": 3, "the rest": 6}, "shares_of_the_highest_filled_state_percent": {"Cl 3p": 69, "Tl 6s": 25, "Zn 3d": 4, "Cr 3d": 2, "the rest": 1}, "shares_of_the_lowest_empty_state_percent": {"Cr 3d": 60, "Cl 3p": 27, "Tl 6p": 5, "the rest": 7}}, "ground_state": {"method": "r²SCAN+U+rVV10", "program": "our DFT code", "energy_above_hull_meV_per_atom": 42, "magnetic_order": "antiferromagnetic"}, "notes_on_the_results": {"notes": ["Part of Tl 6p lies far down, among the s bands, which pull its lower mark down to −14.7 eV, and can pull its centre too, which comes out at −5.39 eV, so neither is given as a value."]}, "run_times": {"this_property": ["Our DFT code, r²SCAN+U+rVV10 single point with density of states (18 atoms, 5×5×5 k-mesh, 11×11×11 k-mesh for the density of states, spin-polarised): 4.5 min on 16 vCPUs (Intel Xeon)."]}}